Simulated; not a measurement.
{"formula": "Pb7Bi4Se13", "space_group": "C2/m", "property": "relaxed structure and ground state", "method": {"name": "vdW-DF3-opt2", "program": "VASP 6.6.1", "in_general": "The crystal is relaxed with density functional theory in VASP, a plane-wave PAW code, using vdW-DF3-opt2, a nonlocal van der Waals functional, with spin. DFT starts from a learned potential's guess (PET-MAD or PET-OMat) where that lies near the starting structure, and from the starting structure too where the guess goes far. A few collinear magnetic orders are tried wherever a moment survives, and the relaxation keeps the starting symmetry unless such an order lowers it. All this is at 0 K, for perfectly ordered crystals, without zero-point energy, spin–orbit coupling or a Hubbard U. VASP gives the energies, forces and stresses, and our own optimiser moves the atoms and the cell, with the stress corrected for the finite cutoff.", "caveats": ["Spin–orbit coupling, which is left out, may narrow or close this gap. In our tests on 266 insulators with bismuth, pooled over methods from PBE and r²SCAN to hybrids and G₀W₀, it took 0.45 eV off the gap in the median, and up to 1.7.", "The real crystal has Pb and Bi partly mixed. This is an ordered model of it."]}, "structure": {"cell": {"a": 14.146, "b": 4.242, "c": 23.646, "beta": 96.8}, "sites": [["Pb", "2a", 0, 0, 0], ["Pb", "4i", 0.1475, 0, 0.5411], ["Pb", "4i", 0.2623, 0, 0.284], ["Pb", "4i", 0.4795, 0, 0.1635], ["Bi", "4i", 0.2576, 0, 0.9138], ["Bi", "4i", 0.4412, 0, 0.6233], ["Se", "2d", 0, 0.5, 0.5], ["Se", "4i", 0.0788, 0, 0.6529], ["Se", "4i", 0.1201, 0, 0.1185], ["Se", "4i", 0.1516, 0, 0.8055], ["Se", "4i", 0.2075, 0, 0.409], ["Se", "4i", 0.3665, 0, 0.0397], ["Se", "4i", 0.3825, 0, 0.7321]], "relaxed_in": "vdW-DF3-opt2", "starting_structure": "a calculated one from the Materials Project", "before_relaxation": {"space_group": "C2/m", "cell": {"a": 14.303, "b": 4.3, "c": 23.938, "beta": 97.31}, "sites": [["Pb", "2a", 0, 0, 0], ["Pb", "4i", 0.1465, 0, 0.542], ["Pb", "4i", 0.2673, 0, 0.2819], ["Pb", "4i", 0.4892, 0, 0.1632], ["Bi", "4i", 0.2515, 0, 0.9133], ["Bi", "4i", 0.4385, 0, 0.6227], ["Se", "2d", 0, 0.5, 0.5], ["Se", "4i", 0.0767, 0, 0.6525], ["Se", "4i", 0.1264, 0, 0.1182], ["Se", "4i", 0.1423, 0, 0.8068], ["Se", "4i", 0.2078, 0, 0.4104], ["Se", "4i", 0.3684, 0, 0.0399], ["Se", "4i", 0.3769, 0, 0.7303]]}}, "values": {"volume_Å3_per_atom": 29.36, "density_g_per_cm3": 7.81, "formation_energy_eV_per_atom": -0.472, "band_gap_eV": 0.49, "least_direct_gap_eV": 0.49, "magnetic_order": "none"}, "notes_on_the_results": {"notes": ["Relaxed Pb₇Bi₄Se₁₃: space group C2/m, 24 atoms in the primitive cell, 29.36 Å³ per atom, 7.81 g/cm³", "Neighbours: Pb1, Pb2 and Pb4 have 6 Se at 2.92 to 3.33 Å [PbSe₆ octahedron, uneven bonds, angles 84 to 99°]. Pb3 has 7 Se at 2.94 to 3.33 Å. Bi1 and Bi2 have 6 Se at 2.80 to 3.19 Å [BiSe₆ octahedron, uneven bonds, angles 84 to 94°]. Se1 has 4 Pb at 3.05 Å and 2 Bi at 3.13 Å. Se2 has 2 Bi at 2.91 Å and 3 Pb (1 at 2.92 and 2 at 3.31 Å). Se3 has 2 Bi at 2.90 Å and 3 Pb (1 at 3.10 and 2 at 3.18 Å). Se4 has 1 Bi at 2.81 Å and 4 Pb (2 at 2.97 and 2 at 3.33 Å). Se5 has 2 Bi at 3.02 Å and 4 Pb (2 at 3.09, 1 at 3.14 and 1 at 3.33 Å). Se6 has 3 Bi (2 at 3.04 and 1 at 3.19 Å) and 3 Pb (2 at 3.06 and 1 at 3.16 Å). Se7 has 1 Bi at 2.80 Å and 3 Pb (2 at 2.94 and 1 at 2.96 Å).", "DFT ends in this structure both from the starting structure and from a learned potential's guess.", "Formation energy: −0.472 eV per atom, from fcc Pb (space group Fm-3m), rhombohedral Bi (space group R-3m) and trigonal Se (space group P3_121).", "Magnetism: no moments survive from a start with parallel spins.", "Band gap (vdW-DF3-opt2): 0.49 eV, direct, at the zone-boundary point k = (1, 0, −0.5). Spin–orbit coupling, which is left out, may narrow or close this gap. In our tests on 266 insulators with bismuth, pooled over methods from PBE and r²SCAN to hybrids and G₀W₀, it took 0.45 eV off the gap in the median, and up to 1.7. Here k is in the reciprocal axes of the conventional cell."]}, "run_times": {"this_calculation": ["The learned potential PET-MAD, first guess at the structure, which DFT may not use (24 atoms): 15 s on 4 vCPUs (AMD EPYC).", "VASP, vdW-DF3-opt2 single point, 3 runs (24 atoms): from 1.9 min (12 k-points, spin-polarised, light settings) to 3.7 min (40 k-points) on 32 vCPUs (AMD EPYC), summing to 8.0 min.", "The learned potential PET-OMat, finite-difference Hessian to precondition DFT's relaxation, 2 runs (24 atoms): 14 to 15 s each on 4 vCPUs (AMD EPYC).", "VASP, vdW-DF3-opt2 relaxation, 2 runs (24 atoms): 6.1 min (12 k-points, 4 steps) and 9.6 min (20 k-points, 5 steps) on 32 vCPUs (AMD EPYC).", "VASP, vdW-DF3-opt2 single point with band energies (24 atoms, 40 k-points, bands at 133 k-points): 14 min on 32 vCPUs (AMD EPYC).", "Together these used 20 vCPU-hours."]}}